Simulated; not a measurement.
{"formula": "Tl3Mn2PaTe6", "space_group": "C2/m", "property": "magnetic ordering temperature, exchange couplings and magnons", "method": {"name": "r²SCAN+rVV10 fit to collinear orders' energies, with a classical Monte Carlo", "program": "The DFT code and UppASD 6.0.2", "known_error": "On insulators in our tests, it came within a quarter of the measured ordering temperature for 8 of 17, and was mostly too high."}, "notes": ["The couplings are from the energies of collinear orders, with the relaxed crystal held. 16 runs were made, in cells of up to 24 atoms. The k-meshes have 24 to 48 points.", "The Curie–Weiss temperature is much rougher than an ordering temperature, and can have the wrong sign where couplings compete.", "With the same couplings, quantum spins S would have mean-field and Curie–Weiss temperatures (S + 1)/S times as large as these classical ones.", "For Cr, Mn, Fe and Ni, r²SCAN's couplings are about 1.2 to 2.2 times too strong (judging by Alaei et al., arXiv:2504.15764). Classical spins order too low, which partly hides that in the temperature.", "The values leave out spin–orbit coupling.", "The remaining notes are on the crystal's structure and ground state.", "Few compounds of Pa have been made, so a missing competing phase is likelier than usual.", "Without a U, the gap in r²SCAN+rVV10 of a compound with moments on an open d shell can be several times too narrow.", "With spin–orbit coupling a gap in r²SCAN+rVV10 is usually too narrow, so it needn't be nearer the real one than the gap without.", "r²SCAN+rVV10 can choose the wrong magnetic order, or give one to a crystal that really has none."], "caution": "Some of these results are doubtful; see the notes after them.", "structure": {"cell": {"a": 7.324, "b": 12.673, "c": 8.487, "beta": 106.75}, "sites": [["Tl", "2a", 0, 0, 0], ["Tl", "4g", 0, 0.3378, 0], ["Mn", "4h", 0, 0.1677, 0.5], ["Pa", "2d", 0, 0.5, 0.5], ["Te", "4i", 0.2265, 0, 0.7039], ["Te", "8j", 0.2386, 0.3297, 0.706]], "relaxed_in": "r²SCAN+rVV10", "starting_structure": "a calculated one from the Alexandria database"}, "values": {"neel_temperature_K": null}, "ground_state": {"method": "r²SCAN+rVV10", "program": "dft", "energy_above_hull_meV_per_atom": 0, "magnetic_order": "antiferromagnetic"}, "notes_on_the_results": {"notes": ["The fit is too poor for any of the figures below to be given as a value. Such a misfit comes from couplings of more than two spins, from orbitals that are filled differently in different orders, or from longer couplings than could be fitted.", "They are fitted to E = −Σ J e·e over pairs of unit vectors, so a positive J favours parallel spins. There are 7 couplings, out to 8.5 Å, which take in those of longer bonds. Of the couplings, 5 are too small to tell from none, and taken as none. The fit has no separate term for one bond within that reach, at 8.47 Å, so its coupling is either missing or taken in by others. The fit misses the energies by 0.83 meV per spin, where those energies span 6.1 meV per spin. The spins are Mn 5.0 μB, by the orders' net moments.", "The chief couplings in meV, each with the first atom's number of such neighbours and how their spins lie: Mn–Mn −0.99 (2 at 4.21 Å, opposed), −2.68 (1 at 8.42 Å, opposed).", "All of one atom's couplings add up to: Mn +4.66 meV. In such a sum each counts as positive where it favours this order. In the model, parallel spins lie 4.7 meV per spin above this order, with the structure held.", "In the model this order is stable against every small turn, so no spiral, canting or other order lies lower.", "In a classical Monte Carlo (UppASD) it orders at 5.2 K, against 18 K in mean field. In one direction its order has next to no stiffness, since its layers or chains are hardly coupled or since couplings cancel, and a lone layer or chain of such spins never quite orders. So the Monte Carlo's figure is only an estimate: the temperature at which the order spreads across the finite sample that was simulated, or across one of its layers. Whether and where the real crystal orders would depend on its anisotropy and on quantum fluctuations, which are left out. The Curie–Weiss temperature is −18 K for these classical spins.", "Magnons, by UppASD's linear spin-wave theory without anisotropy: their band is 1.8 meV wide, and long waves travel at 0.89 km/s in the fastest direction. The long waves' speed in the slowest direction couldn't be settled."]}, "run_times": {"this_property": ["r²SCAN+rVV10 single point, 16 runs (spin-polarised): from 13 s (12 atoms, 48 k-points) to 47 s (24 atoms, 24 k-points) on 16 vCPUs (Intel Xeon), summing to 7.3 min.", "UppASD, classical Heisenberg Monte Carlo temperature scan with the model's ground state and spin waves (2 spins and 3 couplings per cell, supercells of some thousands of spins): 28 s on 16 vCPUs (AMD EPYC).", "Together these used 2.1 vCPU-hours."]}}